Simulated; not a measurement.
{"reaction": "BMe2(iBu) → BMe2 + iBu", "what": "Loss of iBu from isobutyldimethylborane as a radical, in the gas", "ligands": {"Me": "methyl", "iBu": "isobutyl"}, "about": "Each species is calculated as one uncharged molecule in vacuum, in its lowest form found, whatever its form in a real solid, liquid or vapour. Molecules are chosen to fill series, and some have never been made.", "series": ["Loss of iBu from MMe2(iBu) as a radical, in the gas", "Loss of X from BMe2X as a radical, in the gas", "Loss of iBu from B(iBu)Z2 as a radical, in the gas"], "method": {"program": "The DFT code, in Gaussian basis sets, with all electrons and scalar relativity (X2C).", "structures": "Shapes, conformers and spins were searched with the learned potential OrbMol-v2. The lowest few of each spin were then relaxed in PBE0-D3(BJ), which also gave the harmonic vibrations. That used x2c-TZVPPall on C and H, and the energies' basis on other atoms.", "energies": "Single points on those structures, each with a search for lower electronic states, in x2c-TZVPPall (quadruple zeta from K on) with added diffuse functions, and with no counterpoise correction. Open shells are unrestricted, and so is a singlet where that lowers it. Each species has the spin that is lowest in ωB97M-V, which is the main method. ωB97M(2) is a double hybrid.", "CCSD(T)": "On restricted Hartree–Fock orbitals, in x2c-TZVPPall, plus MP2's change on going to x2c-QZVPPall with added diffuse functions. Hf to Hg instead have cc-pwCVTZ-PP and cc-pwCVQZ-PP, with core potentials. The valence is correlated, with any shells just under it, and the rest is frozen. It isn't extrapolated to a complete basis.", "thermal_terms": "An ideal gas at 1 bar, of rigid rotors with PBE0-D3(BJ)'s unscaled harmonic vibrations. The entropy of modes under about 100 cm⁻¹ is damped by Grimme's formula. Only one conformer counts, so entropies and free energies of floppy molecules are rough. All the methods share these terms, and the spin–orbit shift.", "charges_and_bond_orders": "Intrinsic charges and spin populations come from the DFT code's own form of intrinsic atomic orbitals, and bond orders are Wiberg–Mayer indices in similar orbitals.", "spin_orbit_coupling": "Only degenerate radicals' first-order lowering is counted, from their PBE0 orbitals, or for a free atom from the DFT code's built-in PBE atom."}, "check_against_measurements": "This reaction counts as unchecked, as the check had too few cases like it. On 36 measured main-group bond enthalpies (nearly all to H, halogens or alkyls, and none of them to Ga or In), ωB97M-V is off by a mean of 10 kJ/mol (3.1%), and passes the marks that were set beforehand.", "check_of_the_search": "Of 139 random reactions that were searched again, with 2.5 times the effort and other random starts, 0 of 263 species and 2 of 32 saddles came out over 4 kJ/mol lower. The largest fall in a barrier was 41 kJ/mol (13%). The reaction enthalpies moved by a mean of 0.1 kJ/mol (0.04%). That leaves out 1 whose repeat hadn't ended.", "products_less_reactants": {"enthalpy_at_298_K_kJ_per_mol": {"ωB97M-V": 427.7, "PBE0-D3(BJ)": 405.8, "r²SCAN-D4": 385.3, "ωB97M(2)": 426.9, "CCSD(T)": 420.1}, "agreement": "The 5 values agree on its sign. They span 42 kJ/mol, or 10% of ωB97M-V's.", "its_parts_kJ_per_mol": {"ωB97M-V electronic energy": 444.9, "spin–orbit shift": 0.0, "PBE0-D3(BJ) zero-point energy": -21.5, "heating to 298 K": 4.3}, "PBE0-D3(BJ)_entropy_at_298_K_J_per_mol_K": 196, "ωB97M-V_Gibbs_energy_at_1_bar_kJ_per_mol": {"298 K": 369, "500 K": 328, "700 K": 287}, "D3(BJ)_dispersion's_part_of_PBE0's_value_kJ_per_mol": 12.0}, "the_broken_bond_in_PBE0-D3(BJ)": {"ligand": "iBu", "distances_Å": {"B–C": 1.571}, "bond_order": 1.01, "relaxed_force_constant_N_per_m": 356, "ligand's_intrinsic_charge_e": -0.12, "ligand's_Bader_charge_e": -0.66, "electronic_energy_to_part_the_unrelaxed_fragments_kJ_per_mol": 471, "their_relaxation_afterwards_kJ_per_mol": {"the rest": -7, "the ligand": -41}}, "ceilings_on_the_rate": {"method": "A rough ceiling, as no path was searched: the equilibrium constant, times the rate at which the two products would rejoin if every collision of hard spheres 5 Å across did so, and at most kT/h. A barrier to rejoining, a change of spin or the need to line up makes the real rate lower, perhaps by powers of ten. It's the forward rate alone, in the high-pressure limit, so a small molecule at a reactor's pressure can be far slower, and a surface far faster. The rates aren't checked against measurements, and an error of 10 kJ/mol changes one 8-fold at 300 °C. The methods share their entropies, whose error can be tenfold too, and isn't in the spread.", "200 °C": {"log10_of_the_rate_per_s": {"ωB97M-V": -26.9, "PBE0-D3(BJ)": -24.5, "r²SCAN-D4": -22.2, "ωB97M(2)": -26.8, "CCSD(T)": -26.1}, "spread_across_methods_in_powers_of_ten": 4.7, "in_ωB97M-V": {"set_by": "the products' parting", "ΔH_kJ_per_mol": 428, "log10_of_the_prefactor_of_exp(−ΔH/RT)_per_s": 20.3}}, "300 °C": {"log10_of_the_rate_per_s": {"ωB97M-V": -18.7, "PBE0-D3(BJ)": -16.7, "r²SCAN-D4": -14.8, "ωB97M(2)": -18.6, "CCSD(T)": -18.0}, "spread_across_methods_in_powers_of_ten": 3.9, "in_ωB97M-V": {"set_by": "the products' parting", "ΔH_kJ_per_mol": 428, "log10_of_the_prefactor_of_exp(−ΔH/RT)_per_s": 20.3}}, "400 °C": {"log10_of_the_rate_per_s": {"ωB97M-V": -12.9, "PBE0-D3(BJ)": -11.2, "r²SCAN-D4": -9.6, "ωB97M(2)": -12.8, "CCSD(T)": -12.3}, "spread_across_methods_in_powers_of_ten": 3.3, "in_ωB97M-V": {"set_by": "the products' parting", "ΔH_kJ_per_mol": 427, "log10_of_the_prefactor_of_exp(−ΔH/RT)_per_s": 20.3}}}, "species": [{"species": "BMe2(iBu)", "name": "isobutyldimethylborane", "formula": "C6H15B", "spin": "singlet", "starts_relaxed": {"by the learned potential": 32, "by DFT, until clearly higher": 2}, "in_PBE0-D3(BJ)": {"bonds_to_the_centre": [{"ligand": "Me", "count": 2, "distances_Å": {"B–C": 1.568}, "bond_order": 1.03, "relaxed_force_constant_N_per_m": 363, "ligand's_intrinsic_charge_e": -0.13}, {"ligand": "iBu", "count": 1, "distances_Å": {"B–C": 1.571}, "bond_order": 1.01, "relaxed_force_constant_N_per_m": 356, "ligand's_intrinsic_charge_e": -0.12}], "angles_degrees": {"C–B–C": [119, 122]}, "centre's_charge_e": {"intrinsic": 0.39, "Bader": 2.0}, "dipole_moment_D": 0.19, "highest_filled_level_eV": -8.05, "orbital_gap_eV": 7.8, "zero_point_energy_kJ_per_mol": 521.0, "entropy_at_298_K_J_per_mol_K": 409, "strongest_harmonic_infrared_bands_[cm⁻¹,km/mol]": [[1317, 76], [1331, 110], [3035, 90], [3106, 66], [3114, 75]], "atoms_Å": "B 0.000 0.000 0.000; C 1.029 0.537 -1.055; H 1.154 -0.104 -1.930; H 2.008 0.785 -0.640; H 0.611 1.484 -1.426; C 0.144 0.447 1.496; H 0.595 1.436 1.608; H -0.766 0.395 2.095; H 0.857 -0.255 1.954; C -3.221 0.054 0.279; C -2.365 -1.202 0.353; C -3.161 -2.418 -0.097; C -1.091 -1.028 -0.468; H -4.125 -0.040 0.885; H -2.675 0.935 0.627; H -3.531 0.243 -0.753; H -2.079 -1.357 1.400; H -4.068 -2.547 0.498; H -2.570 -3.333 -0.012; H -3.462 -2.314 -1.144; H -0.536 -1.983 -0.489; H -1.350 -0.859 -1.522"}}, {"species": "BMe2", "name": "dimethylboron", "formula": "C2H6B", "spin": "doublet", "⟨S²⟩_in_ωB97M-V": 0.751, "starts_relaxed": {"by the learned potential": 16, "by DFT, until clearly higher": 1}, "in_PBE0-D3(BJ)": {"bonds_to_the_centre": [{"ligand": "Me", "count": 2, "distances_Å": {"B–C": 1.544}, "bond_order": 1.09, "relaxed_force_constant_N_per_m": 382, "ligand's_intrinsic_charge_e": -0.12}], "angles_degrees": {"C–B–C": [129]}, "centre's_charge_e": {"intrinsic": 0.25, "Bader": 1.37}, "centre's_intrinsic_spin_population": 0.91, "dipole_moment_D": 1.06, "highest_filled_level_eV": -4.94, "orbital_gap_eV": 4.09, "zero_point_energy_kJ_per_mol": 193.3, "entropy_at_298_K_J_per_mol_K": 291, "strongest_harmonic_infrared_bands_[cm⁻¹,km/mol]": [[1009, 20], [1174, 29], [1328, 125], [1450, 16], [3056, 39]], "atoms_Å": "B 0.000 0.000 0.000; C -0.591 -1.391 -0.316; H -1.678 -1.278 -0.183; H -0.285 -2.186 0.365; H -0.435 -1.714 -1.353; C 0.295 1.178 -0.953; H -0.325 1.179 -1.859; H 1.333 1.023 -1.287; H 0.269 2.165 -0.491"}}, {"species": "iBu", "name": "isobutyl radical", "formula": "C4H9", "smiles": "[CH2]C(C)C", "spin": "doublet", "⟨S²⟩_in_ωB97M-V": 0.753}], "run_times": ["search over shapes, conformers and spins, with the learned potential OrbMol-v2, 3 runs (9 to 22 atoms): 25 to 89 s each on 4 vCPUs (AMD EPYC).", "PBE0-D3(BJ) relaxations and vibrations, in the DFT code (22 atoms): 152 s on 8 vCPUs (AMD EPYC).", "single points in four functionals, with PBE0's charges and bond orders, in the DFT code (22 atoms): 83 s on 8 vCPUs (AMD EPYC).", "PBE0-D3(BJ) relaxations and vibrations, in the DFT code, 2 runs (9 to 13 atoms): 43 to 55 s each on 4 vCPUs (AMD EPYC).", "single points in four functionals, with PBE0's charges and bond orders, in the DFT code, 2 runs (9 to 13 atoms): 35 to 56 s each on 4 vCPUs (AMD EPYC).", "CCSD(T) in a triple-zeta basis, and MP2 in a quadruple-zeta one, in the DFT code (22 atoms): 357 s on 16 vCPUs (AMD EPYC).", "CCSD(T) in a triple-zeta basis, and MP2 in a quadruple-zeta one, in the DFT code, 2 runs (9 to 13 atoms): 32 to 80 s each on 8 vCPUs (AMD EPYC).", "PBE0-D3(BJ) single points of the two unrelaxed fragments, in the DFT code (9 atoms): 6 s on 4 vCPUs (AMD EPYC)."]}